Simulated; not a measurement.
{"formula": "Fr3Pu2Cl8", "space_group": "P-1", "property": "orbital make-up of the electronic states", "method": {"name": "r²SCAN+U (U = 1 eV on Pu), with Löwdin's projections of the states", "program": "dft", "known_error": "We haven't tested it with a U on an f shell, and without a U another choice of orbitals often changes a share by 10 to 60% of itself, and typically moves a centre by 0.1 eV, or by 0.3 for an early metal's d and 0.7 for a metal's p."}, "notes": ["The DFT code projects the states on free atoms' orbitals, made orthogonal by Löwdin's method, and our own script averages over energy, so counts and shares are approximate.", "A shell's centre is the mean energy of the middle 80% of its filled states, over all its element's atoms, and its marks are the means around their 10% and 90% points. Its count includes its share of the bonds, so a formally empty shell has one too.", "Energies are from the valence-band top, and states are counted down to −12 eV, or −17 for Pu 6d and Cl 3p. A shell may have gaps between its marks, so its centre is a mean and needn't be a level. Weight in a distant band can pull a mark far out, and the centre too.", "The U lowers the filled states of the shell that it acts on and raises the empty ones, so these figures depend on its size.", "In reality the 5f states of Pu are much changed by spin–orbit coupling and by correlation, which are left out, so their figures are only a rough guide.", "The shares of the highest filled and the lowest empty state are means over any states that are degenerate with them. Those within 0.3 eV can differ, since a flatter band nearby can outweigh that state.", "The rest of the states lies in shells that aren't named, such as most elements' outer s, or in no orbital, as between the atoms. Most metals' empty p shells aren't projected on, so their neighbours' counts and shares take in part of that weight.", "The d shell of Pu is wide enough to take in part of the neighbours' states, so its weight in the filled states can be too high.", "The remaining notes are on the crystal's structure and ground state.", "Nearly all the compounds of Fr from which the hull is built are copies of like elements' compounds, so a missing competing phase is likelier than usual.", "r²SCAN+U can choose the wrong magnetic order, or give one to a crystal that really has none."], "caution": "The crystal's structure or ground state is in some doubt; see the notes after the results.", "structure": {"cell": {"a": 7.1, "b": 8.264, "c": 10.395, "alpha": 111.15, "beta": 91.01, "gamma": 110.98}, "sites": [["Fr", "1a", 0, 0, 0], ["Fr", "2i", 0.4669, 0.8588, 0.2248], ["Pu", "2i", 0.2362, 0.4764, 0.6148], ["Cl", "2i", 0.0217, 0.714, 0.6514], ["Cl", "2i", 0.0648, 0.2499, 0.7562], ["Cl", "2i", 0.4938, 0.2841, 0.5039], ["Cl", "2i", 0.477, 0.7469, 0.8668]], "relaxed_in": "r²SCAN+U (U = 1 eV on Pu)", "starting_structure": "a guess, made by putting other elements into another crystal's structure, with its cell estimated from like compounds, by learned potentials and a fit to DFT's volumes"}, "values": {"filled_shells": {"Pu 6d": {"electrons_per_atom": 1.3, "centre_eV": null, "lower_mark_eV": null, "upper_mark_eV": -4.6}, "Pu 5f": {"electrons_per_atom": 5.6, "centre_eV": -1.3, "lower_mark_eV": -2.4, "upper_mark_eV": -0.6}, "Cl 3p": {"electrons_per_atom": 5.5, "centre_eV": -4.88, "lower_mark_eV": -5.8, "upper_mark_eV": -4.3}}, "shares_within_0.3_eV_of_the_valence_band_top_percent": {"Pu 5f": 95, "Pu 6d": 3, "Cl 3p": 1, "the rest": 2}, "shares_within_0.3_eV_of_the_conduction_band_bottom_percent": {"Pu 5f": 94, "Cl 3p": 5, "Pu 6d": 1, "the rest": 1}, "shares_of_the_highest_filled_state_percent": {"Pu 5f": 94, "Pu 6d": 3, "Cl 3p": 1, "the rest": 2}, "shares_of_the_lowest_empty_state_percent": {"Pu 5f": 94, "Cl 3p": 4, "Pu 6d": 1, "the rest": 1}, "other_spins_edge_below_the_valence_band_top_eV": 4.07, "other_spins_edge_above_the_conduction_band_bottom_eV": 1.09, "top_and_bottom_have_opposite_spins": false}, "ground_state": {"method": "r²SCAN+U", "program": "dft", "energy_above_hull_meV_per_atom": 15, "magnetic_order": "ferromagnetic", "kind_of_order_is_decided_in_this_method": false}, "notes_on_the_results": {"notes": ["Part of Pu 6d lies far down, among the s bands, which pull its lower mark down to −13.3 eV, and can pull its centre too, which comes out at −5.80 eV, so neither is given as a value.", "The remaining notes are on the crystal's structure and ground state.", "The ground state's moments on plutonium are the spins alone, without the orbital moments that spin–orbit coupling brings. The real moments on plutonium, and their order, may be quite different, or they may vanish.", "The magnetic order is undecided, since the lowest states are too close to rank with confidence.", "The electrons with a U may settle in several states, and this is the lowest that a search found in this cell."]}, "run_times": {"this_property": ["r²SCAN+U single point with density of states (13 atoms, 60 k-points, 432-point k-mesh for the density of states, spin-polarised): 3.9 min on 16 vCPUs (AMD EPYC)."]}}